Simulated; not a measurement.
{"formula": "Ho5Tl3", "space_group": "P6_3/mcm", "property": "optical response and colour of a metal", "method": {"name": "r²SCAN", "program": "our DFT code", "known_error": "In our tests on 21 metals, its reflectance near 633 nm missed the measured one by 4 percentage points in the median, but by 19 to 28 in copper, TiN and AuAl₂, and in an earlier test by 38 in VN."}, "notes": ["The spectrum is that of independent particles, without local fields or spin–orbit coupling. The free electrons' damping isn't calculated, but taken as 0.1 eV. The transitions between bands are smeared by 0.1 eV, and their lifetimes, which would smooth peaks and dips, are left out.", "A reflectance is a flat surface's at normal incidence, and the colour is that of its mirror reflection in daylight. They and ε are means over polarisations. The film is free-standing and has that mean ε, and the sunlight is AM1.5G. The sphere is far smaller than the wavelength, and a value for a range is a mean over photon energy.", "The 4f electrons of Ho are held in the core, so every transition from or to them is missing.", "The lowest plasmon is taken as the first energy at which ε₁ rises through zero with an ε₂ under 2, or under 5 if that zero is sharp. The strongest peak of energy loss can lie far higher. Over 8 eV ε₁ often grazes zero, so the plasmon can be many eV wide, and another zero could have counted. Its energy hasn't been tested against measurement.", "The remaining notes are on the crystal's structure and ground state.", "Ho is calculated as trivalent, with its 4f electrons held in the core, so their moment and levels are left out. Its PAW file is pslibrary's, regenerated with an added f projector that was set by agreement with VASP.", "The ground state's values with spin–orbit coupling are our DFT code's without it, plus the changes that VASP finds in r²SCAN, since our DFT code can't add it with our PAW files that hold 4f electrons in the core."], "caution": "The crystal's structure or ground state is in some doubt; see the notes after the results.", "structure": {"cell": {"a": 8.916, "c": 6.593}, "sites": [["Ho", "4d", "1/3", "2/3", 0], ["Ho", "6g", 0.2365, 0, 0.25], ["Tl", "6g", 0.5979, 0, 0.25]], "relaxed_in": "r²SCAN", "starting_structure": "a calculated one from the Materials Project"}, "values": {"unscreened_plasma_energy_of_free_electrons_eV": 1.77, "least_unscreened_plasma_energy_over_polarisations_eV": 1.66, "polarisation_of_plasmon_and_onset": "along c", "lowest_plasmon_eV": 12.78, "interband_onset_eV": null, "reflectance_percent": {"450 nm": 46, "550 nm": 56, "633 nm": 51, "650 nm": 51}, "permittivity_at_633_nm": {"ε1": 1.3, "ε2": 18}, "interband_ε2": {"0.5 eV": 42, "0.75 eV": 34, "1 eV": 24, "1.25 eV": 22, "1.5 eV": 22, "2 eV": 19, "3 eV": 8.2, "5 eV": 10}, "colour_CIELAB": {"L*": 78, "a*": -3, "b*": 9, "C*": 9}, "sunlight_absorbed_by_an_opaque_piece_percent": 48, "daylight_through_a_10_nm_film_percent": 28, "width_of_hyperbolic_range_eV": 0.0, "absorption_of_a_small_sphere_in_water_um2_per_um3": {"400 to 700 nm": 21, "700 to 1350 nm": 5.6}, "mean_interband_ε2_from_800_to_2500_nm": 27}, "ground_state": {"method": "r²SCAN", "program": "our DFT code", "energy_above_hull_meV_per_atom": 12, "magnetic_order_without_4f_moments": "none"}, "notes_on_the_results": {"notes": ["The free electrons' plasma energy is 1.77 eV (1.7 across c and 2.0 along c). The plasmon is given for light polarised along c, where the crystal conducts best. That polarisation's ε₁ first rises through zero at 0.59 eV, but with an ε₂ of 35 that is too damped to count as a plasmon. The lowest zero that is sharp, or has little loss, is the plasmon at 12.78 eV.", "Up to 8 eV, the mean ε₂ of the transitions between bands has a local peak of 11 at 4.8 eV. For light polarised along c, the ε₂ of the transitions between bands is already over 1 at 0.3 eV, the lowest energy that is looked at, so no onset is given. A clear window, in which it stays under 1 just above the plasmon, is looked for only where the plasmon lies under 5 eV.", "At 633 nm, by axis, ε is 4.3 + 17i across c and −4.6 + 20i along c. Depending on the polarisation, it reflects 48% across c and 59% along c, a contrast of 11 points.", "Between 0.5 and 5 eV, a small sphere of it in water absorbs with its most prominent peak at 4.00 eV, where its cross-section for each volume is 42 μm² per μm³ and ε is 0.16 + 6.8i for the polarisation that absorbs most. By 5 eV that cross-section has risen further, to 51. The sphere's plasmon needs ε₁ near −3.5 and a small ε₂.", "From 1.71 eV to 2.14 eV, ε₁ is negative for one polarisation and positive for another, and that is the widest of several such stretches. But to count as hyperbolic it has to be larger in size than ε₂ in both, and no such range is 0.05 eV wide. Within that stretch it comes nearest at 1.91 eV, where ε is 4.0 + 16i across c and −5.1 + 21i along c.", "The remaining notes are on the crystal's structure and ground state.", "Only estimates put some other structures of this formula higher, so one may still be lower. They rest on stored DFT results in VASP's r²SCAN, shifted by a fit to the scale of our DFT code's r²SCAN. Only the shift depends on structures that a learned potential relaxed.", "Its lanthanide's own metal may have a lower magnetic order or stacking than we have counted, which could raise the energy above the hull slightly.", "In r²SCAN the crystal came out without moments, but a metal with much Ho can have a lower state with weak 5d moments, as the element has. Its formation energy, and any height above the hull, would then be slightly too high."]}, "run_times": {"this_property": ["Our DFT code, r²SCAN single point with independent-particle optics (16 atoms, 175 k-points, 173 empty bands): 70 min on 4 vCPUs (AMD EPYC)."]}}